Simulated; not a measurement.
{"formula": "Tl2VBr5Cl", "space_group": "I4mm", "property": "Bader charges", "method": {"name": "r²SCAN+U+rVV10 (U = 1 eV on V), with Bader's analysis of the density", "program": "our DFT code", "known_error": "In our tests on over 100 crystals, our DFT code's and VASP's mean charges of an element differed by 0.01 e in the median, and by about 0.3 e at most, in perchlorates, where our DFT code's match a calculation with all the electrons."}, "notes": ["Sites are numbered by element in the order of the structure's list, and are given only where an element's atoms differ by 0.05 e or more.", "A Bader charge is not an oxidation state: in a salt it's usually smaller, and in an alloy it also counts how the atoms share the space.", "Our own script averages the atoms' charges, and gives any maximum of the density on a bond between two like atoms of a non-metal or metalloid to those atoms.", "The values leave out spin–orbit coupling.", "The remaining notes are on the crystal's structure and ground state.", "In our tests on five chlorides and bromides, the gap in r²SCAN with a U was up to 1.5 eV too narrow.", "r²SCAN+U+rVV10 can choose the wrong magnetic order, or give one to a crystal that really has none.", "A U can give moments to a compound with one d electron that really has none, as it does the metal SrVO₃, and VO₂, whose ions really pair."], "caution": "The crystal's structure or ground state is in some doubt; see the notes after the results.", "values": {"mean_charges_e": {"Tl": 0.75, "V": 1.78, "Br": -0.55, "Cl": -0.56}, "charges_of_unlike_sites_e": {"Br1": -0.48, "Br2": -0.56}, "mean_basin_volumes_Å3": {"Tl": 30.2, "V": 9.0, "Br": 31.9, "Cl": 27.8}}, "structure": {"cell": {"a": 7.41, "c": 9.347}, "sites": [["Tl", "4b", 0, 0.5, 0], ["V", "2a", 0, 0, 0.2532], ["Br", "2a", 0, 0, 0.9959], ["Br", "8c", 0.2397, 0.2397, 0.25], ["Cl", "2a", 0, 0, 0.493]], "relaxed_in": "r²SCAN+U+rVV10 (U = 1 eV on V)", "starting_structure": "a calculated one from the Alexandria database"}, "ground_state": {"method": "r²SCAN+U+rVV10", "program": "our DFT code", "energy_above_hull_meV_per_atom": 23, "magnetic_order": "antiferromagnetic", "kind_of_order_is_decided_in_this_method": false}, "notes_on_the_results": {"notes": ["The remaining notes are on the crystal's structure and ground state.", "The magnetic order is undecided, since the lowest states are too close to rank with confidence. The spins lie 7.0 Å or more apart and hardly couple, so they would be paramagnetic at all but the lowest temperatures.", "The gap depends on the order: in r²SCAN+U+rVV10 and on the same k-points, another state, with a net moment of 1.0 μB per formula unit, has a gap that is 0.14 eV narrower."]}, "run_times": {"this_property": ["Our DFT code, r²SCAN+U+rVV10 single point with Bader charges (18 atoms, 72 k-points, spin-polarised): 22 s on 16 vCPUs (AMD EPYC)."]}}